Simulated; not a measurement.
{"material": "amorphous Zr₅₀Nb₂₉Ta₂₁", "nominal_atomic_percent": {"Nb": 29.0, "Ta": 21.0, "Zr": 50.0}, "how_its_cells_were_made": "The learned potential PET-MAD-S 1.6 cooled 6 melts of about 100 atoms (starting temperature 2100 to 2500 K) at 16 to 60 K/ps, with its pressure corrected to DFT's, to 45% of their starting temperature, and then to 300 K in a few ps. VASP, in r²SCAN at one k-point, without spin, then relaxed each glass's atoms and volume at 0 K. So fast a quench leaves more disorder than a real glass has, and the composition may really crystallise or unmix.", "cell": "Number 2 of 5. One cell's values scatter about the glass's.", "atoms_in_the_cell": {"Nb": 29, "Ta": 21, "Zr": 50}, "structure": {"method": "A learned potential's quench, relaxed in r²SCAN by VASP.", "cubic_cell_side_angstrom": 12.767, "positions_angstrom": {"Nb": [[11.7, 0.35, 12.56], [6.31, 9.63, 5.36], [4.71, 5.11, 8.09], [8.9, 6.82, 6.72], [12.33, 7.8, 1.96], [2.44, 4.39, 3.79], [12.12, 0.79, 9.81], [7.38, 7.15, 1.36], [9.7, 2.6, 3.34], [1.66, 11.65, 3.89], [6.96, 2.3, 2.95], [9.76, 6.46, 2.23], [12.7, 1.28, 7.11], [4.66, 6.98, 3.49], [3.48, 11.96, 2.08], [5.21, 11.13, 7.34], [0.41, 8.42, 9.42], [0.67, 4.9, 5.81], [7.48, 3.91, 7.51], [5.88, 12.66, 1.5], [11.33, 2.56, 1.38], [0.7, 2.36, 11.71], [5.65, 4.8, 2.18], [11.62, 6.29, 10.49], [9.02, 5.88, 11.63], [5.9, 10.34, 10.01], [7.27, 9.96, 0.37], [5.23, 2.58, 10.17], [11.27, 9.29, 7.27]], "Ta": [[1.33, 7.17, 4.11], [10.77, 3.23, 11.28], [11.62, 5.46, 0.37], [7.88, 7.88, 4.16], [4.78, 7.4, 0.76], [3.26, 6.27, 5.93], [12.61, 9.65, 4.06], [9.74, 4.9, 8.9], [12.42, 11.64, 5.87], [9.9, 2.17, 8.43], [6.2, 5.27, 11.99], [7.47, 12.08, 6.19], [2.9, 3.83, 10.1], [8.54, 10.58, 10.56], [1.07, 3.47, 1.47], [2.02, 6.19, 8.56], [6.11, 2.64, 0.31], [4.4, 12.5, 9.72], [8.76, 1.39, 0.73], [9.53, 0.48, 10.77], [6.11, 6.66, 6.05]], "Zr": [[7.96, 5.01, 4.25], [2.54, 1.52, 4.93], [7.71, 9.47, 7.79], [9.59, 10.27, 5.35], [2.69, 11.99, 6.82], [2.03, 6.18, 1.52], [0.6, 11.22, 8.59], [9.64, 7.99, 9.42], [7.0, 6.16, 9.08], [10.12, 8.33, 12.49], [3.98, 2.22, 2.44], [11.13, 12.47, 2.96], [5.08, 3.84, 5.16], [3.52, 9.4, 4.95], [1.11, 5.26, 11.35], [8.62, 4.19, 1.03], [1.24, 8.64, 6.67], [3.04, 9.74, 9.64], [7.71, 2.13, 5.69], [11.46, 10.52, 10.82], [5.02, 1.5, 7.26], [11.86, 6.51, 7.5], [1.08, 0.61, 1.6], [7.95, 3.09, 10.67], [4.36, 10.41, 12.45], [10.21, 11.78, 8.17], [6.81, 8.02, 11.26], [9.68, 9.42, 2.53], [1.55, 11.67, 11.6], [2.62, 3.47, 7.19], [5.08, 12.55, 4.52], [10.1, 0.71, 5.62], [2.12, 1.18, 9.26], [3.57, 1.14, 12.3], [7.36, 0.39, 8.79], [4.57, 8.14, 7.85], [10.5, 3.99, 6.09], [12.57, 10.51, 1.1], [5.68, 9.73, 2.59], [2.46, 9.17, 2.02], [1.06, 8.28, 12.12], [11.98, 4.94, 3.26], [9.54, 11.44, 0.45], [12.6, 2.17, 4.21], [3.87, 6.83, 10.8], [6.69, 0.04, 11.67], [10.97, 7.38, 4.78], [8.05, 12.15, 3.31], [12.61, 3.7, 8.8], [3.62, 4.23, 0.12]]}}, "density": {"method": "The volume that VASP's r²SCAN gave after the learned potential's quench.", "known_error": "Against 31 measured amorphous metals it was 3% high on average, and its root-mean-square error in a change was 9%.", "g_per_cm3": 8.82}, "resistivity": {"method": "Calculated by the Kubo–Greenwood formula, in r²SCAN without spin, by our plane-wave PAW DFT code, at 500 eV on a shifted 3×3×3 mesh. The formula's delta function is broadened to a half-width of 0.1 eV at 1/e of its height. The conductivity is averaged over the axes. The structure is VASP's relaxed one, with no thermal motion, so the temperature enters only by the Fermi function. Spin–orbit coupling, localisation beyond the cell, and a real sample's impurities, voids and surfaces are left out.", "known_error": "It narrowly missed our bar on 93 measured amorphous metals with under 40% of Mn, Fe and Co. It was about 10% low on average, and the root-mean-square error of the logarithm was 26% (32% among films), against 53% for one constant. By a split made afterwards, the 71 that are based on transition metals give 21% against 28%, with 83% of clearly different pairs in the right order, where our bar is 85%. All ten that measure over 300 µΩ cm came out at 0.4 to 0.7 of that. Only one of the 93 held nitrogen, and none was a boride or phosphide of an early transition metal.", "at_300_k_microohm_cm": 126.0, "at_other_broadenings_microohm_cm": {"0.05 eV": 136.0, "0.2 eV": 125.0, "0.4 eV": 123.0}, "notes_on_the_results": {"cautions": ["Among the checked alloys that were calculated at 100 to 200 µΩ cm, one constant did as well as this method (22%), so a small difference from another such alloy may not be real."]}}, "density_of_states": {"method": "Our sums over the same levels, in r²SCAN without spin, by our plane-wave PAW DFT code, each broadened by exp(−x²/s²) with s = 0.15 eV, and counting both spins.", "known_error": "It wasn't checked against measurements. A measured Sommerfeld coefficient is larger than the bare one, by the electrons' coupling to vibrations and spins.", "at_the_fermi_level_per_ev_and_atom": 1.1}, "run_times": ["r²SCAN ground state and Kubo–Greenwood sums in our DFT code (100 atoms): 458 s on 16 vCPUs (AMD EPYC)."]}